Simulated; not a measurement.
{"formula": "CuAs4S3Cl", "space_group": "Pbcm", "property": "relaxed structure and formation energy", "method": {"name": "r²SCAN+rVV10", "program": "dft", "known_error": "On crystals of molecules or chains in our tests, it missed measured formation enthalpies by 0.07 eV per atom and volumes by 3% on average. Its competing phases and elements may have used any of our builds. Put on one zero, their energies agreed within 0.13 meV per atom in nine of ten, but about one magnetic run in fifty ended in another state."}, "notes": ["The hull is built from a list of measured and predicted phases of these elements, in the same method. Most of those were relaxed by a learned potential and then loosely by DFT, which in a few left the potential's cell as it was.", "In our tests the cohesive energies of 22 transition metals missed by 0.4 eV per atom on average, and a compound carries its elements' errors in proportion.", "A label such as As1 counts that element's sites, in the structure's order.", "Our list of phases has no other structure of this formula, so none was compared.", "r²SCAN binds monovalent Cu in halides too weakly against divalent Cu and the metal, by 0.3 to 0.5 eV for each Cu atom in our tests against measurement. So it makes the real CuCl, CuBr and CuI unstable, and halides with less Cu too stable.", "r²SCAN+rVV10 puts Cu's and Ag's filled d levels too high, so such a compound's gap is typically 0.6 to 1.1 eV too narrow, and can close."], "values": {"formation_energy_eV_per_atom": -0.281, "energy_above_hull_meV_per_atom": 14, "cohesive_energy_eV_per_atom": 3.27, "band_gap_eV": 1.74, "gap_is_direct": true, "least_direct_gap_eV": 1.74, "density_g_per_cm3": 3.81, "volume_Å3_per_atom": 23.95, "magnetic_order": "none", "dimensions_of_bonding": 1, "is_polar": false, "nearest_neighbours_Å": {"Cu–S": 2.23, "As–S": 2.24, "Cu–Cl": 2.36}, "neighbours": {"Cu": "2 S at 2.23 Å and 2 Cl at 2.36 Å [CuS₂Cl₂ tetrahedron, angles 99 to 122°]", "As1 and As3": "1 S at 2.24 to 2.25 Å and 2 As at 2.48 Å", "As2": "3 S (1 at 2.24 and 2 at 2.28 Å) [AsS₃ trigonal pyramid]", "S1": "2 As at 2.24 Å (107° apart)", "S2": "1 Cu at 2.23 Å and 2 As at 2.25 and 2.28 Å", "Cl": "2 Cu at 2.36 Å (98° apart)"}, "shortest_distances_of_other_pairs_Å": {"Cu–Cu": 3.57}, "lowest_mixture_of_other_formulas": [{"formula": "As4S4", "space_group": "P2_1/c", "share_of_atoms": 0.37, "formation_energy_eV_per_atom": -0.163, "structure_is_from": "the Materials Project"}, {"formula": "Cu9As4S12", "space_group": "R3", "share_of_atoms": 0.309, "formation_energy_eV_per_atom": -0.325, "structure_is_by_analogy": true}, {"formula": "As", "share_of_atoms": 0.173}, {"formula": "AsCl3", "space_group": "P2_12_12_1", "share_of_atoms": 0.148, "formation_energy_eV_per_atom": -0.905, "structure_is_from": "the Materials Project"}], "energy_above_that_mixture_meV_per_atom": 14}, "structure": {"cell": {"a": 10.944, "b": 11.03, "c": 7.141}, "sites": [["Cu", "4c", 0.1954, 0.25, 0], ["As", "4d", 0.2513, 0.7149, 0.25], ["As", "4d", 0.431, 0.4409, 0.25], ["As", "8e", 0.1402, 0.5541, 0.0761], ["S", "4d", 0.4427, 0.6436, 0.25], ["S", "8e", 0.2948, 0.0736, 0.5088], ["Cl", "4d", 0.0556, 0.2353, 0.25]], "relaxed_in": "r²SCAN+rVV10", "before_relaxation": {"source": "a calculated one from the Materials Project", "space_group": "Pbcm", "cell": {"a": 11.192, "b": 11.255, "c": 7.514}, "sites": [["Cu", "4c", 0.1923, 0.25, 0], ["As", "4d", 0.2485, 0.7123, 0.25], ["As", "4d", 0.4239, 0.4401, 0.25], ["As", "8e", 0.1381, 0.5529, 0.0832], ["S", "4d", 0.4371, 0.6402, 0.25], ["S", "8e", 0.2903, 0.0746, 0.5179], ["Cl", "4d", 0.0606, 0.2292, 0.25]]}}, "notes_on_the_results": {"notes": ["DFT reaches this structure both by itself and after a learned potential has taken the relaxation's first steps. No distortion of lower symmetry was looked for, except any that an order of spins or orbitals brings, so the crystal may be unstable against one.", "Through its 2 S and 2 Cl, Cu shares corners with 2 Cu (Cu–Cl–Cu 98°) and 4 As. Through its 1 S, As1 shares a corner with 1 As (As–S–As 107°). Through its 3 S, As2 shares corners with 2 Cu and 3 As (As–S–As 107°). Through its 1 S, As3 shares corners with 1 Cu and 1 As (As–S–As 107°).", "The strongest bonds, judged by their lengths, form chains, and the shortest contact between those is As–Cl at 3.18 Å.", "The formation energy is relative to fcc Cu, grey As, orthorhombic S₈ and Cl₂ molecules.", "The relaxed crystal is itself among the listed phases, one from the Materials Project, and the Materials Project or the COD lists a sample in its space group.", "No moments survive from a start with parallel spins.", "The band gap is direct, at Γ."]}, "run_times": {"relaxation_and_ground_state": ["The learned potential PET-MAD, first guess at the structure, which DFT may not use (36 atoms): 19 s on 4 vCPUs (AMD EPYC).", "r²SCAN+rVV10 single point, 2 runs (36 atoms, 12 k-points, spin-polarised): 16 to 18 s each on 16 vCPUs (AMD EPYC).", "r²SCAN+rVV10 relaxation, 4 runs (36 atoms): from 19 s (12 k-points, 6 steps) to 33 s (12 k-points, 10 steps) on 16 vCPUs (AMD EPYC), summing to 94 s.", "r²SCAN+rVV10 single point with band energies, 2 runs (36 atoms, 12 k-points): 8 s (bands at 4 k-points) and 31 s (bands at 47 k-points) on 16 vCPUs (AMD EPYC).", "Together these used 46 vCPU-minutes."]}}